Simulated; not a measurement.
{"formula": "OsGa3", "space_group": "P4_2/mnm", "property": "lattice thermal conductivity", "of": {"temperature_K": 600}, "method": {"name": "the phonons' Boltzmann equation with three-phonon, four-phonon and isotope scattering, and wave-like tunnelling between branches, on forces from r²SCAN", "program": "The DFT code, phono3py 4.13 and FourPhonon 1.3, with our own scripts for the force constants", "known_error": "In our test of r²SCAN near 300 K on 44 crystals that are bonded in three dimensions, it lay typically 13% above single crystals' measured values and 50% above polycrystals', and one in ten was off by a factor of 2."}, "notes": ["The conductivity is a mean over directions, for the perfect lattice as it is at 0 K, whether or not that survives to this temperature.", "The force constants were fitted to the forces in 68 randomly displaced supercells, with Born charges found by perturbation theory with r²SCAN.", "The strongest bonds set the cubic forces' share, which says little of a loosely held atom.", "The carriers' medians are weighted by the heat that each mode carries, and that of the free path needn't be the product of the other two. These medians follow whichever modes still carry the heat, so more scattering can raise them.", "Branches are counted from the lowest at each wavevector.", "The phonons' mesh has 567 wavevectors, and a listed mode's share of the heat is that of all its equivalent wavevectors together. The modes nearest Γ also stand for the longer waves that the mesh misses, so their shares, and those of the lowest frequencies, depend on the mesh.", "Tunnelling between branches is in the conductivity, and is left out of the shares of the heat and of the medians.", "An element's sites are numbered in the order in which the structure lists them.", "Wavevectors q are in the reciprocal axes of the conventional cell.", "The values leave out spin–orbit coupling.", "The remaining notes are on the crystal's structure and ground state.", "In an intermetallic compound, boride, carbide or silicide of a transition metal, the gap in r²SCAN can be too wide as well as too narrow."], "structure": {"cell": {"a": 6.483, "c": 6.788}, "sites": [["Os", "4f", 0.161, 0.161, 0], ["Ga", "4c", 0, 0.5, 0], ["Ga", "8j", 0.3456, 0.3456, 0.266]], "relaxed_in": "r²SCAN", "starting_structure": "a calculated one from the Materials Project"}, "values": {"conductivity_W_per_m_K": 3.2, "conductivity_by_axis_W_per_m_K": {"a": 3.4, "b": 3.4, "c": 2.8}, "isotopically_pure_conductivity_W_per_m_K": 3.3, "conductivity_in_100_nm_grains_W_per_m_K": 2.3, "conductivity_by_axis_within_one_100_nm_grain_W_per_m_K": {"a": 2.4, "b": 2.4, "c": 2.0}, "frequency_below_which_heat_is_carried_in_100_nm_grains_cm-1": {"50%": 61, "90%": 132}, "percent_of_heat_by_the_lowest_three_branches_in_100_nm_grains": 63, "lattice_thermal_diffusivity_mm2_per_s": 1.4, "isochoric_heat_capacity_MJ_per_m3_K": 2.29, "heat_carriers": {"median_free_path_nm": 32, "median_speed_km_per_s": 2.5, "median_lifetime_ps": 11, "percent_of_heat_capacity_that_carries_half_the_heat": 0.66}, "frequency_below_which_heat_is_carried_cm-1": {"50%": 49, "90%": 117}, "percent_of_heat_by_frequency_cm-1": {"0 to 20": 6, "20 to 40": 28, "40 to 60": 28, "60 to 80": 14, "80 to 100": 7, "100 to 120": 8, "120 to 140": 4, "140 to 160": 2, "over 160": 4}, "percent_of_heat_by_branch": {"1": 26, "2": 23, "3": 24, "4": 2, "5": 1, "6": 1, "7 to 48": 23}, "modes_that_carry_the_most_heat": [{"branch": 3, "at": "q = (1/9, 0, 0)", "equivalent_wavevectors": 4, "frequency_cm-1": 29, "speed_km_per_s": 4.9, "lifetime_ps": 39, "percent_of_heat": 5.5}, {"branch": 2, "at": "q = (1/9, 0, 0)", "equivalent_wavevectors": 4, "frequency_cm-1": 18, "speed_km_per_s": 3.1, "lifetime_ps": 75, "percent_of_heat": 4.1}, {"branch": 3, "at": "q = (1/9, 0, 1/7)", "equivalent_wavevectors": 8, "frequency_cm-1": 45, "speed_km_per_s": 4.8, "lifetime_ps": 15, "percent_of_heat": 3.9}, {"branch": 1, "at": "q = (1/9, 0, 1/7)", "equivalent_wavevectors": 8, "frequency_cm-1": 22, "speed_km_per_s": 2.4, "lifetime_ps": 57, "percent_of_heat": 3.8}, {"branch": 3, "at": "q = (1/9, 1/9, 0)", "equivalent_wavevectors": 4, "frequency_cm-1": 42, "speed_km_per_s": 5.0, "lifetime_ps": 24, "percent_of_heat": 3.0}, {"branch": 3, "at": "q = (1/9, 1/9, 1/7)", "equivalent_wavevectors": 8, "frequency_cm-1": 54, "speed_km_per_s": 4.7, "lifetime_ps": 12, "percent_of_heat": 2.7}, {"branch": 1, "at": "q = (1/9, 0, 0)", "equivalent_wavevectors": 4, "frequency_cm-1": 17, "speed_km_per_s": 3.0, "lifetime_ps": 43, "percent_of_heat": 2.2}, {"branch": 1, "at": "q = (1/9, 1/9, 1/7)", "equivalent_wavevectors": 8, "frequency_cm-1": 27, "speed_km_per_s": 2.5, "lifetime_ps": 33, "percent_of_heat": 2.0}], "heat_capacity_weighted_anharmonic_linewidth_percent_of_frequency": 2.5, "cubic_forces_at_classical_thermal_displacements_percent_of_harmonic": 19, "four_phonon_percent_of_heat_carrying_phonons_scattering": 9, "tunnelling_percent_of_conductivity": 8}, "ground_state": {"method": "r²SCAN", "program": "dft", "energy_above_hull_meV_per_atom": 0, "magnetic_order": "none"}, "notes_on_the_results": {"notes": ["The conductivity would be 10% higher without four-phonon scattering, and unchanged in the relaxation-time approximation.", "Our own correction for the longest sound waves, which phono3py's mesh samples poorly, gives 13% of the conductivity.", "The grains' walls are taken to scatter every phonon. The conductivity in grains includes 0.26 W/(m K) of tunnelling, which was calculated again with the walls' scattering added to the modes' widths. The values by axis within one grain include tunnelling.", "Tunnelling isn't calculated again for the mean values without four-phonon scattering and with one isotope of each element, but is held at 0.26 W/(m K).", "By the fitted force constants, the lowest optical mode at Γ is 71 cm⁻¹, with 100% of its kinetic energy on Ga (57% on Ga1 and 43% on Ga2); and the lowest mode of the waves that double the cell, at R, is 61 cm⁻¹, with 71% of its kinetic energy on Ga (39% on Ga1 and 31% on Ga2) and 29% on Os. A mode can be low because its atoms are heavy, so these shares needn't show which atom is held most loosely.", "A separate calculation of its harmonic spectrum, by frozen waves, found no imaginary mode at its own wavevectors."]}, "run_times": {"this_property": ["Drawing of randomly displaced supercells: 2 s on 4 vCPUs (Intel Xeon).", "r²SCAN single point, 72 runs: from 8 s (64 atoms, 4 k-points) to 45 s (80 atoms, 2×2×2 k-mesh) on 16 vCPUs, summing to 24 min.", "r²SCAN DFPT permittivity and Born charges with their ground state (16 atoms, 5×5×5 k-mesh, further k-points of its own for the field's response): 32 s on 16 vCPUs (AMD EPYC).", "phono3py and FourPhonon, phonon Boltzmann transport with three-phonon scattering and randomly sampled four-phonon processes, after a fit of force constants to given forces (16 atoms, 567 three-phonon q-points): 3.4 min on 16 vCPUs (AMD EPYC).", "Together these used 7.5 vCPU-hours."]}}